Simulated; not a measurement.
{"formula": "ScSbO3", "space_group": "R3m", "property": "second-order optical susceptibility", "method": {"name": "r²SCAN perturbation theory to third order, for the electrons at low frequency with the ions held", "program": "The DFT code, with our own scripts for the figures over directions", "known_error": "In our tests on 17 crystals with gaps over 1.5 eV in r²SCAN, a main entry was typically 15% from the one measured with infrared light and at worst 3 times it, in NaNO₂, and small entries were far rougher."}, "notes": ["The response has local fields but no excitons, and keeps r²SCAN's own gap, which is about 3.9 eV on its k-mesh, though a mesh can miss the band edges.", "d is half of χ⁽²⁾, in Voigt's notation with x along a and z along c. Symmetry, and Kleinman's at low frequency, gives the entries that aren't listed, and all change sign in the inverted crystal.", "A powder's d is Kurtz and Perry's root mean square over orientations, which ignores phase matching. The largest d is a size, without its sign.", "The values leave out spin–orbit coupling.", "The remaining notes are on the crystal's structure and ground state.", "The gap in r²SCAN is typically 20 to 30% too narrow, by our tests."], "values": {"powder_d_pm_per_V": 5.29, "largest_d_with_pump_and_harmonic_polarised_alike_pm_per_V": 6.96, "light_polarised_for_that_d": "at θ = 50° from z and φ = −30° from x", "d_pm_per_V": {"d33": 5.85, "d31": 3.53, "d22": 3.16}, "refractive_indices_for_light_polarised": {"across c": 2.127, "along c": 2.009}, "miller_ratio_pm_per_V": 0.139}, "structure": {"cell": {"a": 5.857, "c": 7.466}, "sites": [["Sc", "3a", 0, 0, 0], ["Sb", "3a", 0, 0, 0.3939], ["O", "9b", 0.182, 0.818, 0.8879]], "relaxed_in": "r²SCAN", "starting_structure": "a calculated one from the Alexandria database"}, "ground_state": {"method": "r²SCAN", "program": "dft", "energy_above_hull_meV_per_atom": 67, "magnetic_order": "none"}, "notes_on_the_results": {"notes": ["Miller's ratio is the powder's d over the cube of the mean linear susceptibility. The run bounds its own numerical error at 0.03 pm/V in an entry of d."]}, "run_times": {"this_property": ["r²SCAN DFPT Raman tensors and χ⁽²⁾ with their ground state (5 atoms, 4×4×4 k-mesh, 6×6×6 k-mesh for the density and further k-points of its own for the field's response): 19 s on 16 vCPUs (Intel Xeon)."]}}